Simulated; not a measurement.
{"formula": "Cu3Ni(OH)6Cl2", "space_group": "R-3m", "property": "altermagnetism and spin splitting", "method": {"name": "r²SCAN+U (U = 3 eV on Cu and 2.4 eV on Ni)", "program": "dft", "known_error": "Its classing of a given order agreed with a second analysis for all 137 antiferromagnets in our tests, so it is as sure as the calculated order and structure."}, "notes": ["These values belong to the calculated collinear order, which may well not be the real one, and another order would have others.", "The remaining notes are on the crystal's structure and ground state.", "A non-collinear magnetic order, of which none was calculated, may be lower.", "In our tests on ten oxides and oxychlorides of divalent Cu, the gap in r²SCAN with a U missed measured ones by 0.4 eV on average, and was from 1.0 too narrow to 0.4 too wide.", "r²SCAN+U can choose the wrong magnetic order, or give one to a crystal that really has none.", "Where Cu is beyond divalent, the gap and the moments can be false: r²SCAN with a U gave both to LaCuO₃, whose films are paramagnetic metals (Wang et al., arXiv:2504.07369, 2025)."], "caution": "The crystal's structure or ground state is in some doubt; see the notes after the results.", "structure": {"cell": {"a": 6.865, "c": 13.764}, "sites": [["Cu", "9d", 0.5, 0, 0.5], ["Ni", "3a", 0, 0, 0], ["O", "18h", 0.1261, 0.8739, 0.1047], ["H", "18h", 0.1327, 0.8673, 0.5915], ["Cl", "6c", 0, 0, 0.3088]], "relaxed_in": "r²SCAN+U (U = 3 eV on Cu and 2.4 eV on Ni)", "starting_structure": "a calculated one from the Materials Project"}, "values": {"is_altermagnet": false, "largest_spin_moment_within_a_sphere_μB": 1.71}, "ground_state": {"method": "r²SCAN+U", "program": "dft", "energy_above_hull_meV_per_atom": 0, "magnetic_order": "antiferromagnetic"}, "notes_on_the_results": {"notes": ["In the calculated order, spins are opposed in 1/3 of the Cu–Ni pairs at 3.03 Å and in 2/3 of the Cu–Cu pairs at 3.43 Å. The real crystal's pattern can be another.", "It isn't an altermagnet, since a translation takes one spin's atoms to the other's, which makes the two spins' bands the same at every k-point. None of the orders that were searched is one.", "The remaining notes are on the crystal's structure and ground state.", "In its magnetic order, a distortion shifts atoms by up to 0.01 Å, which is averaged out in the structure that is given."]}}